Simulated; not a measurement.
{"formula": "Rb2NpCl8", "space_group": "P-1", "property": "relaxed structure and formation energy", "method": {"name": "r²SCAN+rVV10", "program": "dft", "known_error": "On compounds of Pa to Cm in our tests, with or without rVV10, it missed over 50 measured formation enthalpies by 0.07 to 0.08 eV per atom and 147 volumes by 2.2% on average."}, "notes": ["A learned potential took the relaxation's first steps, and DFT finished it. No distortion of lower symmetry was looked for, except any that an order of spins or orbitals brings, so the crystal may be unstable against one.", "The values with spin–orbit coupling rest on a further run, with no atom moved and the spins started along c. All the others leave it out. With Pa to Cm we haven't tested the coupling's effect on the formation energy against measurement, and it can differ much between functionals and between programs.", "The hull is built from a list of measured and predicted phases of these elements, in the same method. Most of those were relaxed by a learned potential and then loosely by DFT, which in a few left the potential's cell as it was.", "In our tests the cohesive energies of Th to Cm missed by up to 1 eV per atom.", "A label such as Cl1 counts that element's sites, in the structure's order.", "The formation energy is relative to bcc Rb, α-Np and Cl₂ molecules.", "Our list of phases has no other structure of this formula, so none was compared.", "A partly filled 5f shell has several states in r²SCAN, and a calculation can end in one that is up to 0.1 eV per atom above the lowest, with another gap and another ranking of the magnetic orders. An order of the 5f electrons can distort a crystal far more here than it really does: in our tests it strained a cubic one by 3.5%.", "The moments on neptunium are the spins alone, without the orbital moment, which opposes the spin and is usually as large or larger. The real moments on neptunium, and their order, may be quite different, or they may vanish.", "Neptunium has no stable isotope, so this crystal is radioactive.", "With spin–orbit coupling a gap in r²SCAN+rVV10 is usually too narrow, so it needn't be nearer the real one than the gap without.", "r²SCAN+rVV10 can choose the wrong magnetic order, or give one to a crystal that really has none."], "caution": "Some of these results are doubtful; see the notes after them.", "structure": {"cell": {"a": 6.281, "b": 7.068, "c": 8.486, "alpha": 110.12, "beta": 102.63, "gamma": 91.69}, "sites": [["Rb", "2i", 0.2393, 0.3823, 0.7398], ["Np", "1a", 0, 0, 0], ["Cl", "2i", 0.0449, 0.7983, 0.6826], ["Cl", "2i", 0.187, 0.7295, 0.108], ["Cl", "2i", 0.3649, 0.2284, 0.0785], ["Cl", "2i", 0.3968, 0.9364, 0.5506]], "relaxed_in": "r²SCAN+rVV10", "before_relaxation": {"source": "a calculated one from the Alexandria database", "space_group": "C2/m", "cell": {"a": 14.195, "b": 9.358, "c": 8.633, "beta": 123.54}, "sites": [["Rb", "4i", 0.2209, 0, 0.6014], ["Np", "2a", 0, 0, 0], ["Cl", "4i", 0.0609, 0, 0.7653], ["Cl", "4i", 0.4156, 0, 0.4112], ["Cl", "8j", 0.1518, 0.1931, 0.2102]]}}, "values": {"formation_energy_eV_per_atom": -1.92, "energy_above_hull_meV_per_atom": 29, "cohesive_energy_eV_per_atom": 3.47, "band_gap_eV": 1.76, "gap_is_direct": true, "least_direct_gap_eV": 1.76, "density_g_per_cm3": 3.35, "volume_Å3_per_atom": 31.17, "magnetic_order": "ferromagnetic", "kind_of_order_is_decided_in_this_method": false, "net_moment_μB_per_formula_unit": 3.0, "formation_energy_with_spin_orbit_eV_per_atom": -1.918, "band_gap_with_spin_orbit_eV": 1.61, "dimensions_of_bonding": 3, "is_polar": false, "nearest_neighbours_Å": {"Cl–Cl": 2.04, "Np–Cl": 2.58, "Rb–Cl": 3.3}, "neighbours": {"Rb": "9 Cl at 3.30 to 3.91 Å [1 more Cl at 4.10 Å]", "Np": "6 Cl (2 at 2.58, 2 at 2.60 and 2 at 2.66 Å) [NpCl₆ octahedron, angles 86 to 94°]", "Cl1": "1 Np at 2.66 Å and 2 Rb at 3.36 and 3.40 Å", "Cl2": "1 Np at 2.60 Å and 3 Rb (1 at 3.33, 1 at 3.40 and 1 at 3.76 Å)", "Cl3": "1 Np at 2.58 Å and 2 Rb at 3.34 and 3.36 Å", "Cl4": "1 Cl at 2.04 Å and 2 Rb at 3.30 and 3.91 Å"}, "lowest_mixture_of_other_formulas": [{"formula": "Rb2NpCl6", "space_group": "P6_3mc", "share_of_atoms": 0.818, "formation_energy_eV_per_atom": -2.336, "structure_is_by_analogy": true}, {"formula": "Cl2", "space_group": "Cmce", "share_of_atoms": 0.182, "formation_energy_eV_per_atom": -0.207, "structure_is_from": "the Materials Project"}], "energy_above_that_mixture_meV_per_atom": 29}, "notes_on_the_results": {"notes": ["The crystal's relaxation began in space group C2/m with 11 atoms in the primitive cell, and didn't keep that symmetry.", "The magnetic order is undecided, since the lowest states are too close to rank with confidence.", "The band gap is direct, at the zone-boundary point k = (0.5, 0, −0.5). Both edges of the gap belong to the majority spin. The valence bands are as high at the zone-boundary point k = (0.5, −0.5, 0), to within 0.01 eV. r²SCAN puts the filled 5f levels of neptunium too high and the empty ones too low, so the real gap may be much wider than r²SCAN's, as it was by 1.5 to 2 eV in our tests of three dioxides. Here k is in the reciprocal axes of the conventional cell."]}, "run_times": {"relaxation_and_ground_state": ["The learned potential PET-OMat, first guess at the structure, which DFT may not use (11 atoms): 8 s on 4 vCPUs (Intel Xeon).", "r²SCAN+rVV10 single point, 5 runs (11 atoms): from 16 s (16 k-points, light settings) to 58 s (24 k-points, spin-polarised) on 4 vCPUs (AMD EPYC), summing to 2.4 min.", "r²SCAN+rVV10 single point, 25 runs (spin-polarised): from 16 s (22 atoms, 9 k-points, light settings) to 3.8 min (22 atoms, 64 k-points) on 16 vCPUs, summing to 24 min.", "r²SCAN+rVV10 relaxation, 11 runs (spin-polarised): from 1.7 min (11 atoms, 105 k-points, 2 steps) to 30 min (22 atoms, 60 k-points, 26 steps) on 16 vCPUs, summing to 75 min.", "r²SCAN+rVV10 relaxation, unconverged (22 atoms, 12 k-points, spin-polarised, 30 steps): 27 min on 16 vCPUs (Intel Xeon).", "r²SCAN+rVV10 single point with band energies, 3 runs (11 atoms, spin-polarised): from 55 s (24 k-points, bands at 18 k-points) to 2.9 min (120 k-points, bands at 142 k-points) on 16 vCPUs (Intel Xeon), summing to 5.7 min.", "r²SCAN+rVV10+SOC single point with band energies, 2 runs (11 atoms, 24 k-points): 2.0 min (bands at 18 k-points) and 16 min (with a search for the band edges over many further k-points) on 16 vCPUs (Intel Xeon).", "Together these used 40 vCPU-hours."]}}